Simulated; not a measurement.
{"formula": "WMo2Te4Se2", "space_group": "P3m1", "property": "Raman spectrum", "method": {"name": "harmonic modes at Γ, from force constants by displacements in r²SCAN+rVV10, and Born charges and Raman tensors by perturbation theory in r²SCAN, with Placzek's formula for a powder's areas at 532 nm and 300 K, off resonance", "program": "The DFT code, with our own scripts for the modes, their symmetries and their areas", "known_error": "In our tests on 40 insulators, half of 110 measured Raman lines were met within 1.4%, and nine in ten within 7%."}, "notes": ["Strongest means of largest area. Widths aren't calculated, and a narrow line may stand taller.", "Only a few kinds of bond are examined in naming a mode's motion, so it may also stretch others.", "Polar modes are given at their transverse frequencies, with only the Raman area that is scattered within about 15 cm⁻¹ of those. Their longitudinal and oblique waves scatter at other frequencies, and are left out of the lines, the total and the shares.", "Stability away from Γ wasn't calculated.", "The values leave out spin–orbit coupling.", "The remaining notes are on the crystal's structure and ground state.", "Without spin–orbit coupling, a narrow gap in r²SCAN+rVV10 of a compound of Sb, Te, Hg or Tl can be too wide as well as too narrow."], "caution": "Some of these results are doubtful; see the notes after them.", "values": {"lines_allowed_by_symmetry": 16, "strongest_line_cm-1": null, "strongest_line_percent_of_area": null, "strongest_line_efficiency_1e-9_per_cm_per_sr": null, "total_efficiency_1e-9_per_cm_per_sr": null, "lines": [{"frequency_cm-1": 6, "symmetry": "E", "area_percent_of_strongest": null, "kinetic_energy_and_motion": "Te 34%, W 29%, Se 25%"}, {"frequency_cm-1": 20, "symmetry": "E", "area_percent_of_strongest": null, "kinetic_energy_and_motion": "Te 63%, Mo 23%"}, {"frequency_cm-1": 28, "symmetry": "A1", "area_percent_of_strongest": null, "kinetic_energy_and_motion": "Te 40%, W 24%, Se 20%"}, {"frequency_cm-1": 31, "symmetry": "A1", "area_percent_of_strongest": null, "kinetic_energy_and_motion": "Te 56%, Mo 21%"}, {"frequency_cm-1": 120, "symmetry": "E", "area_percent_of_strongest": null, "kinetic_energy_and_motion": "Te 100%"}, {"frequency_cm-1": 121, "symmetry": "E", "area_percent_of_strongest": null, "kinetic_energy_and_motion": "Te 100%"}, {"frequency_cm-1": 166, "symmetry": "E", "area_percent_of_strongest": null, "kinetic_energy_and_motion": "Se 100%; stretches W–Se"}, {"frequency_cm-1": 175, "symmetry": "A1", "area_percent_of_strongest": null, "kinetic_energy_and_motion": "Te 100%"}, {"frequency_cm-1": 177, "symmetry": "A1", "area_percent_of_strongest": null, "kinetic_energy_and_motion": "Te 100%"}, {"frequency_cm-1": 233, "symmetry": "E", "area_percent_of_strongest": null, "kinetic_energy_and_motion": "Se 54%, W 46%; stretches W–Se"}, {"frequency_cm-1": 241, "symmetry": "E", "area_percent_of_strongest": null, "kinetic_energy_and_motion": "Mo 73%, Te 27%; stretches Mo–Te"}, {"frequency_cm-1": 241, "symmetry": "E", "area_percent_of_strongest": null, "kinetic_energy_and_motion": "Mo 73%, Te 27%; stretches Mo–Te"}, {"frequency_cm-1": 248, "symmetry": "A1", "area_percent_of_strongest": null, "kinetic_energy_and_motion": "Se 100%; stretches W–Se"}, {"frequency_cm-1": 292, "symmetry": "A1", "area_percent_of_strongest": null, "kinetic_energy_and_motion": "Se 48%, W 41%; stretches W–Se"}, {"frequency_cm-1": 295, "symmetry": "A1", "area_percent_of_strongest": null, "kinetic_energy_and_motion": "Mo 64%, Te 24%; stretches Mo–Te"}, {"frequency_cm-1": 296, "symmetry": "A1", "area_percent_of_strongest": null, "kinetic_energy_and_motion": "Mo 73%, Te 27%; stretches Mo–Te"}], "optical_modes_by_where_symmetry_allows_them": {"Raman and infrared": "8A1 + 8E"}, "mean_electronic_permittivity": 13.68}, "structure": {"cell": {"a": 3.451, "c": 21.477}, "sites": [["W", "1a", 0, 0, 0], ["Mo", "1a", 0, 0, 0.348], ["Mo", "1b", "1/3", "2/3", 0.6826], ["Te", "1a", 0, 0, 0.5974], ["Te", "1a", 0, 0, 0.7677], ["Te", "1b", "1/3", "2/3", 0.2629], ["Te", "1b", "1/3", "2/3", 0.4332], ["Se", "1b", "1/3", "2/3", 0.0752], ["Se", "1b", "1/3", "2/3", 0.9248]], "relaxed_in": "r²SCAN+rVV10", "starting_structure": "a calculated one from the Alexandria database"}, "ground_state": {"method": "r²SCAN+rVV10", "program": "dft", "energy_above_hull_meV_per_atom": 42, "magnetic_order": "none"}, "notes_on_the_results": {"notes": ["In r²SCAN+rVV10 the least direct gap is only 0.60 eV, under our limit of 0.7 eV, below which a response of third order depends strongly on the gap, and may not be converged. So the lines' areas are unsettled, and nothing that rests on them counts as a value.", "Its lines under 50 cm⁻¹ aren't counted among the strongest, in the shares or in the efficiencies. They lie close to the laser's own line, and their areas go nearly as the inverse square of an unsure frequency. As calculated, and in percent of the strongest line above 50 cm⁻¹, those areas are 14 at 6, 5 at 20, 6 at 28 and under 1 at 31 cm⁻¹.", "By the unsettled areas, the line of largest area above 50 cm⁻¹, at 177 cm⁻¹ and of symmetry A1, has an efficiency of 7969 × 10⁻⁹ per cm and steradian, and 82% of the area of all the transverse lines above 50 cm⁻¹. Together, they have 9754 × 10⁻⁹ per cm and steradian.", "In the vibration at 177 cm⁻¹, with the largest move of an atom taken as 0.1 Å, the first-order changes of length include +0.05 to +0.07 Å for Mo–Te (2.70 to 2.71 Å long).", "For the three strongest lines above 50 cm⁻¹ by the unsettled areas, the sites with at least 15% of the kinetic energy are: Te1 (32%), Te2 (31%), Te4 (19%) and Te3 (18%) in the A1 line at 177 cm⁻¹; W (46%), Se1 (27%) and Se2 (27%) in the E line at 233 cm⁻¹; Se2 (51%) and Se1 (49%) in the A1 line at 248 cm⁻¹. An element's sites are numbered in the structure's order.", "With a least direct gap of only 0.60 eV in r²SCAN+rVV10, the Raman strengths are rough, and in our test a gap of 1.2 eV gave ZnO the wrong strongest line. They grow fast as a gap narrows, so any error in the gap shows in them, and a laser of 2.33 eV that is near the real gap, or above it, gives other strengths, by resonance.", "The lowest frequency is too near zero to tell whether the crystal would distort, since for such a vibration a real one under 20 cm⁻¹ can't be told from an imaginary one.", "The remaining notes are on the crystal's structure and ground state.", "In a separate calculation of its elastic constants at 0 K, a strain lowered the structure's energy, so it came out mechanically unstable. These values are for it undistorted."]}, "run_times": {"this_property": ["r²SCAN+rVV10 finite-difference Γ-point phonons with their ground state (9 atoms, 225 k-points): 64 s on 16 vCPUs (AMD EPYC).", "r²SCAN DFPT permittivity and Born charges with their ground state (9 atoms, 225 k-points, further k-points of its own for the field's response): 65 s on 16 vCPUs (Intel Xeon).", "r²SCAN DFPT Raman tensors and χ⁽²⁾ with their ground state (9 atoms, 98 k-points, 675-point k-mesh for the density and further k-points of its own for the field's response): 16 min on 16 vCPUs (Intel Xeon).", "Together these used 4.7 vCPU-hours."]}}